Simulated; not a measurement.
{"formula": "ZrSiO4", "space_group": "I4_1/amd", "property": "an insulator's gap by self-consistent GW, with excitons in the screening", "method": {"name": "QSGW with the vertex, starting from the crystal as relaxed in r²SCAN", "program": "VASP 6.6.1; our DFT code", "as_run": ["QSGW with the vertex, by VASP on top of our DFT code's G₀W₀, on the structure that r²SCAN relaxed in our DFT code, without spin–orbit coupling or phonons. Starting from HSE06, the levels and orbitals are iterated in both G and the screening, first plainly and then with the attraction between electrons and holes in the screening."], "by_quantity": ["band gap, least direct gap: QSGW with the vertex"], "in_general": "Quasiparticle self-consistent GW, with a vertex that adds the attraction between electrons and holes to its screening, and so removes most of plain QSGW's excess. A like method missed measured gaps by 0.3 eV on average over 101 crystals (Großmann and colleagues, 2025). Spin–orbit coupling and phonons, which both narrow gaps, are left out. Our DFT code calculates the first step and VASP the further cycles. Our own scripts extrapolate the first step in plane waves and k-points, add the cycles' change, corrected for their coarse mesh, and interpolate onto denser bands.", "caveats": ["The vertex's step is from 8 k-points, with 38 filled bands and 32 empty ones. The numerical error is about ±0.35 eV, its largest part from the vertex's bands and cycles."]}, "notes": ["QSGW with the vertex, by VASP on top of our DFT code's G₀W₀, on the structure that r²SCAN relaxed in our DFT code, without spin–orbit coupling or phonons. Starting from HSE06, the levels and orbitals are iterated in both G and the screening, first plainly and then with the attraction between electrons and holes in the screening.", "The attraction between electrons and holes makes the electrons screen more strongly, and that is what narrows the gap."], "structure": {"origin_choice": 2, "cell": {"a": 6.624, "c": 5.988}, "sites": [["Zr", "4a", 0, 0.75, 0.125], ["Si", "4b", 0, 0.25, 0.375], ["O", "16h", 0, 0.066, 0.1959]], "relaxed_in": "r²SCAN", "starting_structure": "a measured one from the Crystallography Open Database"}, "values": {"band_gap_by_QSGW_with_the_vertex_in_eV": 8.11, "least_direct_gap_by_QSGW_with_the_vertex_in_eV": 8.42}, "notes_on_the_results": {"notes": ["Band gap by QSGW with the vertex: 8.11 eV, indirect, from Γ to a point near k = (0.46, 0.43, 0.45). The least direct gap is 8.42 eV, at Γ. Here k is in the reciprocal axes of the conventional cell.", "Between the two edge states HSE06 gives a gap of 6.45 eV, one step of GW from it gives 7.77, QSGW gives 8.71 and QSGW with the vertex gives 8.11."], "on_the_method": {"uncertainty_of_the_calculation": {"band gap": "0.35 eV"}}}, "run_times": {"this_calculation": ["Our DFT code, G₀W₀@HSE06 quasiparticle energies with their ground state (12 atoms, 32 k-points, 338 bands, 100 eV screening cutoff): 2.7 min on 4 vCPUs (Intel Xeon).", "Our DFT code, G₀W₀@HSE06 quasiparticle energies with their ground state (12 atoms, 4×4×4 k-mesh, 338 bands, 100 eV screening cutoff): 6.3 min on 16 vCPUs (Intel Xeon).", "Our DFT code, G₀W₀@r²SCAN quasiparticle energies with their ground state, 4 runs (12 atoms, 4 k-points): from 14 s (338 bands, 100 eV screening cutoff) to 4.1 min (1,291 bands, 260 eV screening cutoff) on 4 vCPUs (Intel Xeon), summing to 6.0 min."]}}